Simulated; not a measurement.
{"material": "amorphous SiO₂/largely crystalline HfO₂ with an oxide layer of Po, at 3.6×10¹⁴ cations/cm²", "family": "thinner and thicker dipole layers between amorphous silica and largely crystalline hafnia", "design": {"dopant": "Po", "codopant": null, "share": 50, "cations": 4}, "added_cations_1e14_per_cm2": {"Po": 3.63}, "method": "Learned potentials made this structure. NEP89 quenched the two films, and PET-MAD relaxed them, and then, with every mass set to 25 u, melted the middle of the stack at 5000 K, held it at 3200 K for 4.5 ps, cooled it to 1400 K in 9 ps and then to 100 K, and relaxed it. r²SCAN at 500 eV (PAW, Γ point, dipole correction) then relaxed it for up to 12 steps, towards 0.12 eV/Å. Atoms tagged 0 stayed where the potentials put them, and those tagged 2 moved as one body. The undoped stacks' and crystalline oxides' values were calculated beforehand in the DFT code, with the same PAW files. A threshold shift is the vacuum step of a blank, which is the same stack with a layer of HfO₂, less this stack's. The blank's layer has as many cations as this one. What HSE06 adds to the blank is taken from a blank with eight. No cell was tested for whether bonds still join the silica to the hafnia.", "check_against_measurements": "At this dose the method failed its check. With La, Al and Y, mean shifts from the blank were 0.165 V off, where predicting no shift gives 0.166, though the three came out in the measured order. From the stack with no layer, which wasn't the check's zero, they were 0.05 V off. The measured values were interpolated or scaled from other doses, and the other elements and quantities are unchecked at this one. No measured shift was compared for Po.", "limits": "There is no silicon channel, gate metal or fixed charge, and the layer was put at the interface by hand. The potentials have no explicit long-range electrostatics. PET-MAD's energies favour large dipoles more than r²SCAN's do, so it probably exaggerates differences between layers. The slab's free faces can set its gap. The melt's height is fixed by an assumed volume for each oxide, which the added thickness mostly repeats.", "note": "This is one small glass. Its step scatters from glass to glass by 0.6 to 1.2 V, depending on the layer, so only the mean of many is a prediction. A state's shares are as the DFT code divides it among the atoms, and another division would give other shares.", "zero_of_the_shifts": "The blank only adds HfO₂ to HfO₂, which should shift nothing, yet its vacuum step lies 0.21 ± 0.05 V from that of the stack with no layer, for an unknown cause. So the zero of these shifts is unsure by about that much, and those from the blank were mostly more negative than the measured ones.", "threshold_shift_of_all_cells_V": {"mean": -0.795, "standard_error": 0.072, "cells": 125, "mean_from_the_stack_with_no_layer": -0.567}, "r2SCAN": {"vacuum_step_hafnia_less_silica_eV": -0.485, "slab_gap_eV": 2.947, "highest_filled_state_shares": {"Si": 0.0, "O": 0.95, "Hf": 0.04, "Po": 0.0}, "lowest_empty_state_shares": {"Si": 0.02, "O": 0.49, "Hf": 0.05, "Po": 0.44}, "threshold_shift_V": -1.074, "largest_force_left_eV_per_angstrom": 0.343, "dopants": {"Po": {"effective_coordination_number": 3.52, "oxygen_bond_angstrom": 2.074, "share_of_its_oxygens_on_Si": 0.29, "share_of_its_oxygens_on_Hf": 0.71}}, "Si_O_Si_bridges": 42, "oxygens_on_one_Si": 12, "O_O_bonds": 0}, "structure_from_the_learned_potentials": {"cell_angstrom": [10.5, 10.5, 28.0], "elements": "Si O Si O Si O Si Si O O O Si O Si O O O Si O O O O Si O Si O O O O Si O O O O O O Si Si Si Si Si O O O O O Si O O O O O O O O O Si O O O Si Si O O O Si O Si O O Si Si O O Hf Hf O O Hf O Hf O O O O Hf Hf O Hf O Hf O O Hf O O O O O Hf O Hf O O O O Hf O O O O Hf O O Hf O O Hf Hf O O Hf O Hf Hf O Hf O O O Hf O O O Hf O O O O O O Hf Hf O Po O O O O Po Po O O O Po O", "tags": "010100001111110111111101100110010010111010000111100000100001010011010010121221122121122112221112211121211111221211112211122212121221221222121222111111111111", "positions_angstrom": [[3.743, 9.258, 7.231], [4.953, 3.347, 11.04], [0.996, 9.025, 6.39], [4.087, 9.345, 11.518], [5.669, 6.847, 7.398], [3.729, 0.395, 7.445], [1.188, 6.043, 6.07], [9.689, 3.949, 5.839], [10.163, 10.234, 17.06], [3.424, 6.781, 12.309], [1.378, 3.295, 15.425], [8.718, 0.953, 9.307], [1.637, 7.311, 10.134], [1.222, 4.079, 10.89], [6.398, 7.084, 8.823], [9.215, 2.317, 13.447], [5.685, 5.228, 12.878], [8.462, 2.293, 14.928], [0.099, 4.418, 9.815], [8.677, 9.937, 9.957], [7.427, 3.562, 15.032], [0.68, 2.842, 11.8], [3.985, 4.706, 6.192], [0.002, 0.346, 12.261], [5.352, 9.405, 12.559], [5.349, 4.508, 5.266], [6.988, 3.467, 7.1], [9.023, 1.861, 10.655], [3.626, 1.187, 10.393], [10.188, 5.199, 8.505], [9.614, 4.097, 7.466], [2.531, 0.572, 12.722], [8.946, 6.193, 8.789], [3.477, 3.138, 6.43], [1.365, 5.384, 11.838], [4.702, 2.614, 8.512], [7.005, 4.789, 16.045], [0.037, 9.346, 12.909], [3.946, 2.674, 9.963], [4.295, 1.884, 7.128], [9.901, 1.824, 12.047], [2.595, 9.152, 6.082], [4.532, 5.652, 7.442], [8.241, 4.316, 5.134], [0.747, 9.041, 8.001], [2.592, 3.629, 10.092], [1.915, 6.944, 11.735], [7.973, 7.518, 10.783], [9.039, 8.887, 12.538], [8.18, 1.117, 6.096], [0.695, 7.567, 5.723], [9.844, 1.242, 8.105], [0.072, 10.287, 5.902], [0.232, 5.026, 5.253], [1.762, 9.93, 10.345], [2.716, 5.594, 5.667], [6.854, 4.629, 5.948], [5.634, 1.477, 6.315], [7.288, 1.22, 8.506], [6.682, 9.628, 11.67], [9.772, 1.103, 6.454], [8.11, 9.05, 11.217], [5.046, 8.304, 6.895], [3.22, 8.6, 8.624], [7.046, 5.11, 10.361], [7.639, 6.444, 9.663], [6.85, 6.189, 6.458], [1.751, 8.702, 9.28], [0.929, 5.877, 7.682], [10.278, 2.436, 5.655], [2.974, 0.011, 11.276], [7.044, 1.832, 7.01], [6.635, 6.974, 18.071], [3.094, 3.124, 20.854], [4.798, 6.354, 14.271], [1.845, 6.616, 22.44], [5.949, 4.871, 22.864], [0.633, 6.728, 14.911], [4.012, 10.401, 18.132], [0.699, 4.867, 22.866], [1.846, 3.118, 22.44], [8.569, 7.896, 16.536], [8.344, 3.118, 20.854], [4.658, 1.317, 19.332], [4.902, 1.504, 16.981], [9.757, 8.366, 21.336], [7.096, 3.119, 22.44], [4.319, 8.449, 18.901], [1.55, 5.339, 15.892], [0.701, 8.367, 22.86], [4.508, 8.37, 21.336], [5.623, 10.12, 21.05], [5.622, 4.482, 16.844], [5.204, 3.021, 18.281], [6.951, 9.807, 17.595], [0.701, 1.369, 22.863], [8.343, 6.622, 20.853], [2.262, 0.954, 15.252], [8.253, 4.911, 17.102], [0.073, 8.178, 16.187], [3.142, 4.872, 22.812], [5.563, 1.106, 15.179], [0.371, 6.615, 21.05], [9.539, 1.373, 19.121], [6.724, 6.169, 15.213], [9.4, 8.384, 19.157], [8.72, 10.126, 18.492], [4.484, 4.828, 19.235], [0.374, 3.119, 21.05], [3.092, 10.118, 20.852], [7.119, 2.584, 18.268], [9.758, 4.867, 21.337], [2.191, 0.503, 17.987], [2.072, 8.724, 16.49], [6.592, 8.169, 16.489], [4.512, 2.664, 14.477], [8.393, 1.372, 22.812], [1.844, 10.117, 22.437], [8.825, 6.561, 18.37], [3.101, 3.073, 17.816], [0.121, 6.54, 17.417], [9.758, 1.369, 21.336], [5.95, 1.369, 22.865], [7.094, 6.62, 22.439], [8.941, 3.194, 18.346], [3.143, 8.369, 22.81], [4.528, 6.606, 18.142], [3.142, 1.371, 22.805], [9.406, 2.3, 16.264], [8.39, 4.87, 22.808], [4.508, 4.87, 21.337], [9.52, 4.894, 19.277], [8.393, 8.369, 22.812], [8.342, 10.12, 20.854], [0.909, 1.478, 16.875], [5.622, 3.119, 21.051], [3.093, 6.619, 20.853], [5.951, 8.372, 22.863], [3.136, 5.369, 14.75], [0.369, 10.118, 21.05], [0.39, 9.465, 14.48], [4.51, 1.369, 21.334], [7.096, 10.119, 22.441], [5.622, 6.621, 21.049], [2.096, 4.247, 19.006], [5.082, 0.173, 13.494], [0.574, 3.236, 17.914], [5.429, 8.153, 13.589], [1.114, 8.194, 12.43], [5.077, 5.388, 11.021], [2.621, 2.571, 13.864], [2.679, 5.794, 17.55], [7.508, 0.988, 14.962], [4.694, 7.229, 16.241], [2.842, 9.454, 14.797], [4.619, 9.825, 16.006]]}, "structure_after_r2SCAN": {"cell_angstrom": [10.5, 10.5, 28.0], "elements": "Si O Si O Si O Si Si O O O Si O Si O O O Si O O O O Si O Si O O O O Si O O O O O O Si Si Si Si Si O O O O O Si O O O O O O O O O Si O O O Si Si O O O Si O Si O O Si Si O O Hf Hf O O Hf O Hf O O O O Hf Hf O Hf O Hf O O Hf O O O O O Hf O Hf O O O O Hf O O O O Hf O O Hf O O Hf Hf O O Hf O Hf Hf O Hf O O O Hf O O O Hf O O O O O O Hf Hf O Po O O O O Po Po O O O Po O", "tags": "010100001111110111111101100110010010111010000111100000100001010011010010121221122121122112221112211121211111221211112211122212121221221222121222111111111111", "positions_angstrom": [[3.743, 9.258, 7.231], [4.948, 3.458, 11.052], [0.996, 9.025, 6.39], [4.165, 9.537, 11.412], [5.669, 6.847, 7.398], [3.729, 0.395, 7.445], [1.188, 6.043, 6.07], [9.689, 3.949, 5.839], [10.279, 10.812, 16.844], [3.436, 6.806, 11.965], [1.439, 3.636, 15.26], [8.719, 0.988, 9.304], [1.47, 7.351, 10.064], [1.279, 4.174, 10.817], [6.398, 7.084, 8.823], [9.476, 2.544, 13.33], [5.692, 5.394, 12.98], [8.686, 2.962, 14.732], [0.088, 4.433, 9.81], [8.691, 9.999, 9.981], [8.166, 4.505, 14.616], [0.834, 2.828, 11.6], [3.985, 4.706, 6.192], [0.028, 0.424, 12.118], [5.347, 9.515, 12.535], [5.349, 4.508, 5.266], [6.988, 3.467, 7.1], [9.026, 1.964, 10.597], [3.484, 1.38, 10.397], [10.188, 5.199, 8.505], [9.614, 4.097, 7.466], [2.556, 0.611, 12.722], [8.946, 6.193, 8.789], [3.477, 3.138, 6.43], [1.32, 5.434, 11.83], [4.702, 2.614, 8.512], [7.409, 5.446, 15.707], [0.14, 9.45, 12.84], [3.957, 2.816, 9.954], [4.295, 1.884, 7.128], [9.995, 1.919, 11.921], [2.595, 9.152, 6.082], [4.532, 5.652, 7.442], [8.241, 4.316, 5.134], [0.747, 9.041, 8.001], [2.662, 3.858, 9.997], [1.884, 6.991, 11.634], [8.039, 7.572, 10.747], [9.137, 8.94, 12.527], [8.18, 1.117, 6.096], [0.695, 7.567, 5.723], [9.844, 1.242, 8.105], [0.072, 10.287, 5.902], [0.232, 5.026, 5.253], [1.799, 9.977, 10.305], [2.716, 5.594, 5.667], [6.854, 4.629, 5.948], [5.634, 1.477, 6.315], [7.288, 1.22, 8.506], [6.736, 9.586, 11.726], [9.772, 1.103, 6.454], [8.171, 9.078, 11.234], [5.046, 8.304, 6.895], [3.22, 8.6, 8.624], [7.093, 5.172, 10.446], [7.655, 6.461, 9.68], [6.85, 6.189, 6.458], [1.743, 8.737, 9.267], [0.929, 5.877, 7.682], [10.278, 2.436, 5.655], [2.974, 0.12, 11.243], [7.044, 1.832, 7.01], [6.712, 7.628, 18.056], [3.42, 3.854, 20.614], [4.956, 6.489, 14.522], [2.172, 7.345, 22.2], [6.275, 5.6, 22.624], [0.63, 7.083, 14.94], [4.087, 11.15, 18.084], [1.025, 5.596, 22.627], [2.172, 3.848, 22.2], [8.67, 8.475, 16.485], [8.67, 3.847, 20.614], [4.882, 2.134, 19.085], [4.901, 2.108, 16.725], [10.083, 9.096, 21.096], [7.422, 3.848, 22.201], [4.539, 9.24, 18.83], [1.52, 5.722, 15.946], [1.027, 9.096, 22.621], [4.834, 9.1, 21.096], [5.949, 10.849, 20.811], [5.907, 4.87, 16.066], [5.37, 3.727, 17.835], [7.142, 10.474, 17.399], [1.027, 2.098, 22.623], [8.669, 7.351, 20.614], [2.278, 1.235, 15.222], [8.353, 5.542, 17.026], [0.167, 8.668, 16.16], [3.468, 5.601, 22.572], [5.554, 1.566, 14.961], [0.698, 7.344, 20.811], [9.897, 2.075, 18.804], [7.008, 6.915, 15.128], [9.618, 9.094, 18.953], [8.882, 10.812, 18.31], [4.854, 5.501, 18.95], [0.7, 3.848, 20.81], [3.418, 10.847, 20.613], [7.26, 3.219, 18.046], [10.084, 5.596, 21.097], [2.265, 1.265, 17.979], [2.163, 9.19, 16.582], [6.685, 8.736, 16.455], [4.415, 2.955, 14.135], [8.719, 2.101, 22.572], [2.17, 10.846, 22.198], [8.903, 7.246, 18.326], [3.268, 3.837, 17.564], [0.216, 7.116, 17.419], [10.084, 2.098, 21.096], [6.276, 2.098, 22.626], [7.42, 7.349, 22.199], [9.064, 3.876, 18.229], [3.469, 9.098, 22.571], [4.502, 7.357, 18.196], [3.468, 2.1, 22.566], [9.496, 2.872, 16.148], [8.716, 5.599, 22.569], [4.834, 5.599, 21.097], [9.7, 5.563, 19.113], [8.719, 9.099, 22.572], [8.668, 10.85, 20.615], [0.929, 2.062, 16.807], [5.948, 3.848, 20.812], [3.419, 7.348, 20.614], [6.277, 9.101, 22.623], [3.152, 5.834, 14.86], [0.696, 10.847, 20.81], [0.517, 9.721, 14.374], [4.836, 2.098, 21.095], [7.422, 10.848, 22.201], [5.948, 7.35, 20.809], [2.246, 4.87, 18.861], [5.226, 0.331, 13.439], [0.725, 4.122, 17.596], [5.163, 8.282, 13.569], [1.202, 8.275, 12.395], [5.13, 5.493, 11.131], [2.497, 2.692, 13.726], [2.717, 6.469, 17.566], [7.446, 1.933, 14.809], [4.798, 7.703, 16.268], [2.98, 9.727, 14.883], [4.699, 10.304, 15.996]]}, "run_times": ["melt and quench of 2 cells with the learned potential PET-MAD, 64 runs (156 atoms): 1,996 to 5,693 s each on 4 vCPUs (AMD EPYC, Intel Xeon).", "r²SCAN relaxation, 128 runs (156 atoms): 351 to 2,498 s each on 16 vCPUs (AMD EPYC, Intel Xeon).", "HSE06 single point, 4 runs (156 atoms): 860 to 1,402 s each on 16 vCPUs (AMD EPYC, Intel Xeon)."]}